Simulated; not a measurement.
{"formula": "LiErSe2", "space_group": "R-3m", "property": "electronic permittivity and Born charges", "method": {"name": "HSE06 perturbation theory, with the ions held, on the structure from r²SCAN", "program": "our DFT code", "known_error": "In our tests of HSE06 on 19 crystals without moments, the electronic permittivity was typically 2% from the measured one, and at worst 35% too low, but no tested crystal had 4f in the core."}, "notes": ["The indices and the reflectance, at normal incidence, hold well below the gap and above the vibrations, and the polarisability is by Clausius and Mossotti's relation. A single permittivity is a mean over directions, and the single index and the reflectance follow from the mean electronic permittivity. The principal indices are listed lowest first, and the birefringence is their spread.", "Tensors have x along a and y in the plane of a and b, and a Born tensor is that of the atom at its site's listed position, with a row for each direction of the field.", "The structure's stability wasn't tested in HSE06.", "The remaining notes are on the crystal's structure and ground state.", "Er is calculated as trivalent, with its 4f electrons held in the core, so their moment and levels are left out. Its PAW file is pslibrary's, regenerated with an added f projector that was set by agreement with VASP.", "The gap in r²SCAN is usually too narrow, but the 4f levels that are left out, above all Pr's and Tb's, can really lie inside a wide gap, and make the real one narrower still."], "caution": "The crystal's structure or ground state is in some doubt; see the notes after the results.", "values": {"electronic_permittivity": 5.93, "refractive_index": 2.43, "principal_refractive_indices": [2.299, 2.5, 2.5], "birefringence": 0.201, "reflectance_below_the_gap": 0.174, "electronic_polarisability_Å3_per_formula_unit": 13.4, "electronic_permittivity_tensor": [[6.25, 0, 0], [0, 6.25, 0], [0, 0, 5.28]], "born_charges_e": [{"site": "Li", "mean": 1.43, "tensor": [[1.27, 0, 0], [0, 1.27, 0], [0, 0, 1.75]]}, {"site": "Er", "mean": 3.5, "tensor": [[4.12, 0, 0], [0, 4.12, 0], [0, 0, 2.26]]}, {"site": "Se", "mean": -2.47, "tensor": [[-2.69, 0, 0], [0, -2.69, 0], [0, 0, -2.01]]}]}, "structure": {"cell": {"a": 4.019, "c": 19.422}, "sites": [["Li", "3a", 0, 0, 0], ["Er", "3b", 0, 0, 0.5], ["Se", "6c", 0, 0, 0.2498]], "relaxed_in": "r²SCAN", "starting_structure": "a calculated one from the Materials Project"}, "ground_state": {"method": "r²SCAN", "program": "our DFT code", "energy_above_hull_meV_per_atom": 0, "magnetic_order_without_4f_moments": "none"}, "notes_on_the_results": {"notes": ["The remaining notes are on the crystal's structure and ground state.", "Learned potentials relaxed some other structures of this formula and put them higher, and DFT didn't calculate them, so one may still be lower."]}, "run_times": {"this_property": ["Our DFT code, HSE06 single point (4 atoms, 32 k-points): 8 s on 16 vCPUs (AMD EPYC).", "Our DFT code, HSE06 DFPT permittivity and Born charges with their ground state (4 atoms, 32 k-points, 256-point k-mesh for the field's response in a reduced basis, 864-point k-mesh for the sum of the electric susceptibility, 3×3×3 k-mesh for the exact exchange in that response): 4.1 min on 32 vCPUs (AMD EPYC).", "Together these used 2.2 vCPU-hours."]}}